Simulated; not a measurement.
{"formula": "NaMn2Al5O12", "space_group": "Pbam", "property": "relaxed structure and formation energy", "method": {"name": "r²SCAN+U (U = 1.7 eV on Mn)", "program": "dft", "known_error": "On oxides and halides with a U in our tests, it missed measured formation enthalpies by 0.03 eV per atom and volumes by 1% on average. Its competing phases and elements may have used any of our builds. Put on one zero, their energies agreed within 0.13 meV per atom in nine of ten, but about one magnetic run in fifty ended in another state."}, "notes": ["A learned potential took the relaxation's first steps, and DFT finished it. No distortion of lower symmetry was looked for, except any that an order of spins or orbitals brings, so the crystal may be unstable against one.", "The hull is built from a list of measured and predicted phases of these elements, in the same method. Most of those were relaxed by a learned potential and then loosely by DFT, which in a few left the potential's cell as it was.", "The energies of the metals with a U, and of O₂, F₂ and Cl₂, each have a shift that is fitted to measured formation enthalpies.", "A label such as Al1 counts that element's sites, in the structure's order.", "The formation energy is relative to bcc Na, Mn's fitted energy, fcc Al and O₂'s fitted energy.", "Our list of phases has no other structure of this formula, so none was compared.", "In our tests on oxides, the gap in r²SCAN with a U missed measured ones by 0.5 eV on average, and was about as often too wide as too narrow.", "r²SCAN+U can choose the wrong magnetic order, or give one to a crystal that really has none."], "structure": {"cell": {"a": 8.945, "b": 15.137, "c": 2.899}, "sites": [["Na", "2a", 0, 0, 0], ["Mn", "4g", 0.2245, 0.3522, 0], ["Al", "2d", 0, 0.5, 0.5], ["Al", "4g", 0.2012, 0.6434, 0], ["Al", "4h", 0.001, 0.8012, 0.5], ["O", "4g", 0.1014, 0.147, 0], ["O", "4g", 0.1008, 0.4458, 0], ["O", "4g", 0.1243, 0.7535, 0], ["O", "4h", 0.1256, 0.2965, 0.5], ["O", "4h", 0.1465, 0.5912, 0.5], ["O", "4h", 0.1488, 0.894, 0.5]], "relaxed_in": "r²SCAN+U (U = 1.7 eV on Mn)", "before_relaxation": {"source": "a guess, made by putting other elements into another crystal's structure, and relaxing or resizing it with learned potentials", "space_group": "Pbam", "cell": {"a": 8.925, "b": 15.133, "c": 2.895}, "sites": [["Na", "2a", 0, 0, 0], ["Mn", "4g", 0.2243, 0.3524, 0], ["Al", "2d", 0, 0.5, 0.5], ["Al", "4g", 0.2012, 0.6434, 0], ["Al", "4h", 0.0015, 0.8013, 0.5], ["O", "4g", 0.1014, 0.1473, 0], ["O", "4g", 0.1008, 0.4459, 0], ["O", "4g", 0.1237, 0.7531, 0], ["O", "4h", 0.126, 0.2967, 0.5], ["O", "4h", 0.1463, 0.5907, 0.5], ["O", "4h", 0.1484, 0.894, 0.5]]}}, "values": {"formation_energy_eV_per_atom": -2.85, "energy_above_hull_meV_per_atom": 0, "band_gap_eV": 2.26, "gap_is_direct": false, "least_direct_gap_eV": 2.45, "density_g_per_cm3": 3.89, "volume_Å3_per_atom": 9.81, "magnetic_order": "antiferromagnetic", "kind_of_order_is_decided_in_this_method": true, "net_moment_μB_per_formula_unit": 0.0, "dimensions_of_bonding": 3, "is_polar": false, "nearest_neighbours_Å": {"Al–O": 1.72, "Mn–O": 1.8, "Na–O": 2.4}, "neighbours": {"Na": "6 O (2 at 2.40 and 4 at 2.54 Å)", "Mn": "6 O at 1.80 to 2.01 Å [MnO₆ octahedron, uneven bonds, angles 81 to 100°]", "Al1 and Al3": "6 O at 1.86 to 1.96 Å [AlO₆ octahedron, angles 80 to 101°]", "Al2": "4 O (2 at 1.72, 1 at 1.77 and 1 at 1.80 Å) [AlO₄ tetrahedron, angles 107 to 115°]", "O1": "3 Al (1 at 1.77 and 2 at 1.89 Å) and 1 Na at 2.40 Å", "O2": "1 Mn at 1.80 Å and 2 Al at 1.89 Å", "O3": "3 Al (1 at 1.80 and 2 at 1.96 Å) and 1 Mn at 2.01 Å", "O4": "1 Al at 1.86 Å and 2 Mn at 1.90 Å", "O5": "3 Al (2 at 1.72 and 1 at 1.90 Å)", "O6": "1 Al at 1.93 Å, 2 Mn at 1.95 Å and 2 Na at 2.54 Å"}, "shortest_distances_of_other_pairs_Å": {"Na–Na": 2.9, "Mn–Mn": 2.9, "Al–Al": 2.9, "Mn–Al": 2.95, "Na–Mn": 3.33, "Na–Al": 3.34}, "lowest_mixture_of_other_formulas": [{"formula": "Al2O3", "space_group": "R-3c", "share_of_atoms": 0.625, "formation_energy_eV_per_atom": -3.397, "structure_is_from": "the Materials Project"}, {"formula": "Na2Mn3O7", "space_group": "P-1", "share_of_atoms": 0.3, "formation_energy_eV_per_atom": -1.953, "structure_is_from": "the Materials Project"}, {"formula": "MnO2", "space_group": "P4_2/mnm", "share_of_atoms": 0.075, "formation_energy_eV_per_atom": -1.836, "structure_is_from": "the Materials Project"}], "energy_above_that_mixture_meV_per_atom": -3}, "notes_on_the_results": {"notes": ["Through its 6 O, Na shares edges with 2 Na, 2 Mn and 4 Al, and corners with 4 Mn and 2 Al. Through its 6 O, Mn shares edges with 1 Na, 2 Mn and 2 Al, and corners with 2 Na and 5 Al. Through its 6 O, Al1 shares edges with 2 Al, and corners with 4 Mn and 4 Al (Al–O–Al 122°). Through its 4 O, Al2 shares corners with 1 Na, 1 Mn and 8 Al (Al–O–Al 115 to 124°). Through its 6 O, Al3 shares edges with 2 Na, 2 Mn and 2 Al, and corners with 2 Mn and 4 Al (Al–O–Al 120 to 124°).", "The relaxed crystal is itself among the listed phases, one built by analogy with a form of NaAl₅Ti₂O₁₂.", "Occupations of the d shells' natural orbitals, out of 1 for each spin, with U = 1.7 eV on Mn: Mn, majority 1.00, 0.99 × 2, 0.49, 0.47 and minority 0.32 × 2, 0.16, 0.13, 0.09.", "The band gap is indirect, from the zone-boundary point k = (0, 0.5, 0) to a point near k = (0, 0.5, 0.3). The least direct gap lies at a point near k = (0.11, 0.5, 0.27). Here k is in the reciprocal axes of the conventional cell."]}, "run_times": {"relaxation_and_ground_state": ["The learned potential PET-OMat, first guess at the structure, which DFT may not use (40 atoms): 15 s on 4 vCPUs (AMD EPYC).", "r²SCAN+U single point, 5 runs (40 atoms, 24 k-points): from 16 s (light settings) to 63 s (spin-polarised, light settings) on 4 vCPUs (Intel Xeon), summing to 3.5 min.", "r²SCAN+U single point, 13 runs (spin-polarised): from 15 s (40 atoms, 24 k-points, light settings) to 70 s (40 atoms, 108 k-points) on 16 vCPUs (Intel Xeon), summing to 6.8 min.", "r²SCAN+U relaxation (40 atoms, 24 k-points, spin-polarised, 5 steps): 26 s on 16 vCPUs (Intel Xeon).", "r²SCAN+U single point with band energies, 2 runs (40 atoms, 108 k-points, spin-polarised): 61 s (bands at 26 k-points) and 88 s (bands at 58 k-points) on 16 vCPUs (Intel Xeon).", "Together these used 2.8 vCPU-hours."]}}